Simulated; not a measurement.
{"formula": "Ba4SeS3", "space_group": "Cmmm", "property": "band gap", "method": {"name": "HSE06, without phonons or spin–orbit coupling, but for the values that name the coupling", "program": "dft", "known_error": "In our tests on 150 semiconductors to which it gave 1 to 4 eV, HSE06 missed the measured gap by 0.3 eV on average, and was up to about 1 eV too narrow in ionic ones."}, "notes": ["In our tests on 16 gaps under 4 eV, HSE06 with the coupling was 0.2 eV narrower than measured on average, and it can be 1 eV narrower in an ionic crystal."], "values": {"band_gap_eV": 2.99, "gap_type": "direct", "valence_top_at": "Γ", "conduction_bottom_at": "Γ", "least_direct_gap_eV": 2.99, "band_gap_with_spin_orbit_eV": 2.91}, "structure": {"cell": {"a": 9.118, "b": 12.894, "c": 4.558}, "sites": [["Ba", "4g", 0.2446, 0, 0], ["Ba", "4j", 0, 0.2473, 0.5], ["Se", "2c", 0.5, 0, 0.5], ["S", "2d", 0, 0, 0.5], ["S", "4e", 0.25, 0.25, 0]], "relaxed_in": "r²SCAN+rVV10", "starting_structure": "a calculated one from the Alexandria database"}, "ground_state": {"method": "r²SCAN+rVV10", "program": "dft", "energy_above_hull_meV_per_atom": 5, "band_gap_eV": 2.42, "magnetic_order": "none"}, "notes_on_the_results": {"notes": ["The gap with spin–orbit coupling is HSE06's, less the 0.08 eV that the coupling takes from the gap in r²SCAN on this structure."]}, "run_times": {"this_property": ["HSE06 single point with band energies (8 atoms, 45 k-points, bands at 6 k-points): 19 s on 16 vCPUs (AMD EPYC).", "r²SCAN single point, 2 runs (8 atoms): 7 s (32 k-points) and 11 s (128 k-points) on 4 vCPUs (AMD EPYC).", "r²SCAN single point with band energies, 2 runs (8 atoms, 32 k-points): 9 s (bands at 15 k-points) and 15 s (bands at 63 k-points) on 4 vCPUs (AMD EPYC).", "r²SCAN+SOC single point with band energies (8 atoms, 32 k-points, with a search for the band edges over many further k-points): 19 s on 16 vCPUs (AMD EPYC).", "Together these used 13 vCPU-minutes.", "Of these, the runs added for a study of the band edges with spin–orbit coupling (methods run: r²SCAN, r²SCAN+SOC) used 7.9 vCPU-minutes.", "A calculation may also rest on runs that weren't added for it."]}}